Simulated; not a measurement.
{"material": "amorphous SiO₂/largely crystalline HfO₂ with an oxide layer of 75% Ti and 25% Ce", "family": "dipole layers between amorphous silica and largely crystalline hafnia", "design": {"dopant": "Ti", "codopant": "Ce", "share": 25}, "added_cations_1e14_per_cm2": {"Ce": 1.81, "Ti": 5.44}, "method": "Learned potentials made this structure. NEP89 quenched the two films, and PET-MAD relaxed them, and then, with every mass set to 25 u, melted the middle of the stack at 5000 K, held it at 3200 K for 4.5 ps, cooled it to 1400 K in 9 ps and then to 100 K, and relaxed it. r²SCAN at 500 eV (PAW, Γ point, dipole correction) then relaxed it for up to 12 steps, towards 0.12 eV/Å. Atoms tagged 0 stayed where the potentials put them, and those tagged 2 moved as one body. The undoped stacks' and crystalline oxides' values were calculated beforehand in the DFT code, with the same PAW files. A threshold shift is the vacuum step of a blank, which is the same stack with a layer of HfO₂, less this stack's.", "check_against_measurements": "This method missed its check: for six elements, differences between mean shifts were 0.32 V off, where 0.25 was allowed and predicting no change gives 0.44. That supports a large change's direction, and not its size. The other quantities are unchecked. No measured shift was compared for Ce. Measured with Ti alone, in other stacks: about +0.25 V for 1 nm of its oxide (Maeng et al., Applied Physics Letters 96, 082905, 2010).", "limits": "There is no silicon channel, gate metal or fixed charge, and the layer was put at the interface by hand. The potentials have no explicit long-range electrostatics. PET-MAD's energies favour large dipoles more than r²SCAN's do, so it probably exaggerates differences between layers. The slab's free faces can set its gap. The melt's height is fixed by an assumed volume for each oxide, which the added thickness mostly repeats.", "note": "This is one small glass. Its step scatters from glass to glass by 0.6 to 1.2 V, depending on the layer, so only the mean of many is a prediction. A state's shares are as the DFT code divides it among the atoms, and another division would give other shares.", "zero_of_the_shifts": "The blank only adds HfO₂ to HfO₂, which should shift nothing, yet its vacuum step lies 0.26 ± 0.05 V from that of the stack with no layer, for an unknown cause. So the zero of these shifts is unsure by about that much, and those from the blank were mostly more negative than the measured ones.", "threshold_shift_of_all_cells_V": {"mean": -0.278, "standard_error": 0.061, "cells": 122, "mean_from_the_stack_with_no_layer": -0.015}, "r2SCAN": {"vacuum_step_hafnia_less_silica_eV": -1.246, "slab_gap_eV": 1.19, "highest_filled_state_shares": {"O": 0.95, "Si": 0.0, "Hf": 0.05, "Ti": 0.0, "Ce": 0.0}, "lowest_empty_state_shares": {"O": 0.05, "Si": 0.0, "Hf": 0.0, "Ti": 0.0, "Ce": 0.94}, "threshold_shift_V": 0.295, "largest_force_left_eV_per_angstrom": 0.081, "dopants": {"Ce": {"effective_coordination_number": 4.92, "oxygen_bond_angstrom": 2.263, "share_of_its_oxygens_on_Si": 0.0, "share_of_its_oxygens_on_Hf": 0.91}, "Ti": {"effective_coordination_number": 4.19, "oxygen_bond_angstrom": 1.858, "share_of_its_oxygens_on_Si": 0.27, "share_of_its_oxygens_on_Hf": 0.69}}, "Si_O_Si_bridges": 42, "oxygens_on_one_Si": 12, "O_O_bonds": 0}, "structure_from_the_learned_potentials": {"cell_angstrom": [10.5, 10.5, 29.0], "elements": "O O O O Si O O Si O O O Si O O Si O O Si O O O O O O O O O O Si O Si O Si O O Si O Si O O O O Si O Si O O Si O O Si Si Si O O Si O O O O O Si Si O Si Si O Si Si Si O O O O O O O O O O Hf Hf Hf Hf Hf O Hf O O Hf Hf O O O O O O O O Hf O O O Hf Hf O Hf O O Hf Hf O Hf O O Hf O O O O O O Hf O O Hf Hf Hf O O Hf Hf Hf O Hf O O O O O O O O O O O Ti O O O O O O Ti Ti Ce O Ti O Ti O O O O O O Ce Ti", "tags": "010000101011000010001100101101100111011101101010101010001111111000110110212121212221211122121222221122121221111222212111122112112111222211111221111111111111111111111111", "positions_angstrom": [[1.927, 1.31, 7.651], [6.787, 6.966, 12.131], [3.949, 4.829, 5.88], [0.362, 1.265, 5.53], [1.901, 1.433, 6.018], [4.692, 8.739, 5.396], [9.055, 4.774, 17.293], [2.369, 4.428, 6.01], [2.036, 1.147, 11.765], [0.579, 6.617, 7.454], [0.461, 6.14, 11.925], [3.338, 5.071, 12.453], [9.398, 4.539, 7.231], [5.057, 4.369, 8.081], [8.849, 8.543, 6.076], [2.846, 0.21, 5.504], [0.795, 9.288, 12.113], [0.757, 1.27, 8.768], [10.086, 7.746, 5.355], [2.122, 8.178, 5.875], [9.337, 0.319, 11.887], [8.498, 5.008, 11.643], [7.41, 8.107, 5.443], [7.438, 3.297, 8.456], [5.17, 2.573, 9.756], [5.612, 6.641, 6.69], [2.119, 6.966, 9.919], [3.053, 9.126, 11.062], [5.364, 5.053, 6.65], [0.379, 3.061, 12.535], [4.16, 3.216, 14.408], [6.166, 9.104, 7.514], [8.04, 3.655, 6.979], [2.569, 3.974, 11.446], [0.142, 5.212, 9.561], [8.755, 8.029, 9.249], [9.86, 1.13, 7.963], [9.983, 9.737, 12.937], [5.167, 1.264, 11.994], [0.892, 2.501, 9.863], [2.357, 2.89, 5.457], [8.2, 9.41, 9.855], [7.313, 5.946, 10.996], [6.804, 4.389, 6.169], [1.536, 2.689, 11.376], [1.598, 4.3, 7.466], [4.68, 7.894, 9.526], [5.981, 8.136, 6.206], [7.308, 1.288, 10.408], [1.528, 5.65, 5.255], [5.665, 1.234, 10.469], [9.491, 1.085, 6.376], [6.054, 3.79, 9.204], [8.904, 10.156, 5.924], [3.611, 9.394, 7.702], [0.962, 7.053, 5.937], [9.398, 4.904, 14.336], [10.177, 7.789, 9.96], [7.818, 6.776, 9.672], [1.078, 10.436, 9.678], [6.271, 4.864, 10.389], [8.013, 10.486, 11.026], [3.459, 7.601, 10.579], [8.875, 8.168, 7.65], [4.966, 9.235, 8.593], [0.256, 5.11, 7.969], [3.866, 6.421, 11.653], [0.624, 6.558, 10.366], [3.306, 9.262, 6.102], [1.766, 10.127, 11.127], [5.183, 10.481, 9.569], [8.444, 2.309, 6.156], [2.551, 6.522, 23.683], [2.527, 0.048, 20.033], [2.547, 1.272, 23.686], [4.045, 10.326, 17.876], [6.048, 8.962, 23.741], [7.33, 10.367, 14.724], [4.296, 1.312, 21.731], [1.134, 7.615, 19.13], [9.549, 5.151, 22.211], [4.299, 2.565, 23.315], [0.8, 7.814, 23.313], [1.109, 1.918, 14.604], [7.798, 7.815, 23.313], [1.407, 2.622, 18.745], [0.661, 0.895, 19.37], [4.19, 2.738, 18.658], [7.798, 1.315, 21.73], [0.799, 2.564, 23.314], [10.437, 3.32, 17.344], [2.549, 8.962, 23.745], [1.598, 3.157, 16.194], [0.8, 4.036, 21.925], [0.795, 1.313, 21.729], [2.549, 3.713, 23.743], [9.548, 6.519, 23.683], [7.796, 6.564, 21.728], [2.122, 0.464, 15.54], [8.391, 0.507, 16.286], [6.047, 6.521, 23.683], [9.549, 3.71, 23.736], [9.784, 2.369, 15.521], [2.551, 10.401, 22.216], [5.545, 5.826, 16.209], [6.048, 1.272, 23.686], [6.049, 5.151, 22.212], [6.8, 4.713, 15.175], [6.966, 6.188, 17.623], [7.79, 4.999, 19.059], [4.315, 1.012, 19.48], [7.798, 9.287, 21.925], [6.049, 10.401, 22.215], [9.549, 8.959, 23.736], [6.049, 3.713, 23.74], [7.84, 1.153, 19.455], [4.297, 6.562, 21.726], [1.009, 10.1, 17.883], [9.476, 0.131, 20.137], [6.006, 5.376, 20.067], [7.354, 0.124, 17.844], [4.298, 4.035, 21.926], [4.298, 7.813, 23.313], [4.187, 7.859, 19.319], [7.547, 3.09, 19.179], [7.799, 2.565, 23.314], [6.962, 8.42, 13.494], [0.803, 9.276, 15.915], [4.299, 9.285, 21.926], [2.653, 5.336, 20.088], [2.963, 3.887, 17.633], [2.634, 8.908, 18.592], [9.55, 10.4, 22.213], [0.803, 9.287, 21.927], [2.549, 5.15, 22.213], [7.798, 4.037, 21.924], [6.056, 0.356, 20.099], [9.612, 5.34, 19.97], [1.192, 5.036, 17.975], [9.595, 1.614, 18.087], [4.24, 7.058, 15.328], [9.549, 1.268, 23.686], [0.798, 6.562, 21.729], [7.374, 2.287, 16.219], [2.567, 8.37, 16.703], [9.36, 9.085, 16.37], [9.96, 4.789, 12.642], [2.4, 5.653, 13.67], [4.578, 4.285, 13.215], [6.984, 7.352, 15.228], [0.57, 7.175, 15.614], [10.47, 0.037, 14.294], [7.412, 2.359, 13.494], [6.224, 0.974, 13.496], [4.359, 6.163, 19.696], [8.894, 6.724, 15.966], [4.205, 5.519, 17.889], [0.897, 5.961, 19.588], [2.286, 8.655, 14.271], [2.419, 7.031, 14.904], [4.951, 1.781, 14.647], [2.708, 2.753, 13.901], [9.018, 8.51, 13.359], [5.162, 9.475, 13.89], [4.164, 4.054, 15.843], [6.956, 9.958, 12.133], [4.047, 9.826, 15.525], [7.952, 3.341, 14.962]]}, "structure_after_r2SCAN": {"cell_angstrom": [10.5, 10.5, 29.0], "elements": "O O O O Si O O Si O O O Si O O Si O O Si O O O O O O O O O O Si O Si O Si O O Si O Si O O O O Si O Si O O Si O O Si Si Si O O Si O O O O O Si Si O Si Si O Si Si Si O O O O O O O O O O Hf Hf Hf Hf Hf O Hf O O Hf Hf O O O O O O O O Hf O O O Hf Hf O Hf O O Hf Hf O Hf O O Hf O O O O O O Hf O O Hf Hf Hf O O Hf Hf Hf O Hf O O O O O O O O O O O Ti O O O O O O Ti Ti Ce O Ti O Ti O O O O O O Ce Ti", "tags": "010000101011000010001100101101100111011101101010101010001111111000110110212121212221211122121222221122121221111222212111122112112111222211111221111111111111111111111111", "positions_angstrom": [[1.927, 1.31, 7.651], [6.784, 6.899, 12.074], [3.949, 4.829, 5.88], [0.362, 1.265, 5.53], [1.901, 1.433, 6.018], [4.692, 8.739, 5.396], [9.083, 4.574, 17.121], [2.369, 4.428, 6.01], [2.047, 1.098, 11.73], [0.579, 6.617, 7.454], [0.497, 6.144, 11.914], [3.398, 4.985, 12.368], [9.398, 4.539, 7.231], [5.057, 4.369, 8.081], [8.849, 8.543, 6.076], [2.846, 0.21, 5.504], [0.812, 9.247, 12.056], [0.757, 1.27, 8.768], [10.086, 7.746, 5.355], [2.122, 8.178, 5.875], [9.348, 0.291, 11.83], [8.543, 4.986, 11.559], [7.41, 8.107, 5.443], [7.438, 3.297, 8.456], [5.156, 2.56, 9.732], [5.612, 6.641, 6.69], [2.127, 6.966, 9.887], [3.079, 9.098, 11.037], [5.364, 5.053, 6.65], [0.422, 3.024, 12.489], [4.207, 3.092, 14.292], [6.166, 9.104, 7.514], [8.04, 3.655, 6.979], [2.621, 3.91, 11.362], [0.158, 5.209, 9.561], [8.752, 8.015, 9.235], [9.86, 1.13, 7.963], [9.98, 9.674, 12.847], [5.175, 1.242, 11.964], [0.887, 2.489, 9.852], [2.357, 2.89, 5.457], [8.193, 9.407, 9.803], [7.33, 5.901, 10.938], [6.804, 4.389, 6.169], [1.571, 2.647, 11.34], [1.598, 4.3, 7.466], [4.704, 7.88, 9.51], [5.981, 8.136, 6.206], [7.31, 1.29, 10.379], [1.528, 5.65, 5.255], [5.669, 1.23, 10.439], [9.491, 1.085, 6.376], [6.048, 3.772, 9.188], [8.904, 10.156, 5.924], [3.611, 9.394, 7.702], [0.962, 7.053, 5.937], [9.428, 4.873, 14.242], [10.168, 7.778, 9.961], [7.814, 6.755, 9.629], [1.085, 10.413, 9.642], [6.265, 4.828, 10.382], [8.017, 10.478, 10.968], [3.481, 7.571, 10.548], [8.875, 8.168, 7.65], [4.966, 9.235, 8.593], [0.256, 5.11, 7.969], [3.883, 6.365, 11.599], [0.638, 6.564, 10.352], [3.306, 9.262, 6.102], [1.785, 10.086, 11.074], [5.174, 10.477, 9.562], [8.444, 2.309, 6.156], [2.628, 6.178, 23.482], [2.6, -0.233, 19.846], [2.624, 0.928, 23.485], [4.11, 10.055, 17.692], [6.125, 8.618, 23.54], [7.312, 10.247, 14.62], [4.372, 0.968, 21.53], [1.198, 7.365, 18.992], [9.626, 4.806, 22.01], [4.376, 2.221, 23.114], [0.877, 7.47, 23.112], [1.162, 1.79, 14.482], [7.874, 7.47, 23.112], [1.421, 2.436, 18.651], [0.729, 0.659, 19.209], [4.231, 2.459, 18.491], [7.875, 0.97, 21.53], [0.876, 2.22, 23.113], [10.49, 3.132, 17.226], [2.626, 8.618, 23.544], [1.679, 2.92, 16.112], [0.877, 3.692, 21.724], [0.872, 0.969, 21.528], [2.626, 3.369, 23.542], [9.624, 6.174, 23.482], [7.873, 6.22, 21.528], [2.157, 0.293, 15.396], [8.451, 0.355, 16.14], [6.124, 6.177, 23.482], [9.626, 3.366, 23.536], [9.849, 2.3, 15.371], [2.628, 10.056, 22.015], [5.572, 5.672, 16.08], [6.125, 0.928, 23.485], [6.125, 4.807, 22.011], [6.865, 4.594, 15.061], [7.034, 6.01, 17.475], [7.856, 4.751, 18.901], [4.392, 0.732, 19.301], [7.875, 8.943, 21.724], [6.126, 10.057, 22.015], [9.626, 8.614, 23.536], [6.126, 3.368, 23.539], [7.917, 0.887, 19.288], [4.373, 6.218, 21.525], [1.08, 9.861, 17.73], [9.552, -0.158, 19.932], [6.061, 5.081, 19.875], [7.401, -0.092, 17.655], [4.375, 3.691, 21.725], [4.375, 7.469, 23.112], [4.253, 7.624, 19.166], [7.651, 2.838, 19.007], [7.876, 2.221, 23.113], [6.975, 8.347, 13.405], [0.824, 9.096, 15.789], [4.376, 8.941, 21.726], [2.738, 5.006, 19.869], [3.014, 3.681, 17.542], [2.693, 8.638, 18.436], [9.627, 10.056, 22.013], [0.879, 8.943, 21.726], [2.626, 4.806, 22.012], [7.875, 3.693, 21.723], [6.134, 0.068, 19.899], [9.699, 5.022, 19.779], [1.228, 4.839, 17.79], [9.666, 1.367, 17.899], [4.297, 6.93, 15.209], [9.626, 0.924, 23.485], [0.875, 6.217, 21.528], [7.444, 2.148, 16.093], [2.59, 8.14, 16.552], [9.381, 8.904, 16.232], [10.003, 4.756, 12.554], [2.44, 5.495, 13.594], [4.634, 4.179, 13.118], [7.028, 7.234, 15.119], [0.59, 7.027, 15.484], [10.441, -0.072, 14.24], [7.511, 2.277, 13.373], [6.296, 0.926, 13.41], [4.431, 5.918, 19.535], [8.896, 6.554, 15.875], [4.271, 5.31, 17.738], [0.97, 5.7, 19.435], [2.322, 8.504, 14.142], [2.462, 6.887, 14.804], [5.015, 1.676, 14.57], [2.766, 2.614, 13.788], [9.016, 8.44, 13.228], [5.157, 9.347, 13.745], [4.2, 3.91, 15.727], [6.968, 9.922, 12.068], [4.062, 9.686, 15.383], [8.034, 3.232, 14.86]]}, "run_times": ["melt and quench of 2 cells with the learned potential PET-MAD, 64 runs (168 atoms): 2,931 to 5,860 s each on 4 vCPUs (AMD EPYC).", "r²SCAN relaxation, 128 runs (168 atoms): 215 to 11,271 s each on 16 vCPUs (AMD EPYC, Intel Xeon).", "HSE06 single point, 4 runs (168 atoms): 455 to 694 s each on 16 vCPUs (AMD EPYC)."]}